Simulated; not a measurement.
{"material": "amorphous Al₀.₅Ca₀.₅O₀.₇₆N₀.₃₃ on 4H-SiC", "family": "amorphous insulators on GaN and silicon carbide", "design": {"channel": "4H-SiC", "host": "Al", "guest": "Ca", "share": 0.5, "nitrogen": 0.3}, "what": "one periodic stack of amorphous Al₀.₅Ca₀.₅O₀.₇₆N₀.₃₃ and 4H-SiC(0001), with two interfaces", "formula": "Al28Ca28C120H24N22O49Si120", "method": "Quenched from the melt with the learned potential PET-MAD, and partly relaxed in r²SCAN with the channel's inner planes held. The barriers use this stack's line-up, HSE06 edges for the channel, and dielectric-dependent PBE0 edges for the vibrating glass. The channel is two mirrored halves, whose backs are capped with hydrogen and face each other across a gap.", "check_against_measurements": {"summary": "Barriers for holes were compared with 18 photoemission values from three groups, mostly of simple oxides on GaN. A change of insulator within one group's values was 0.63 eV off, against 1.03 eV for predicting no change, but among the metal oxides alone it was hardly better than predicting no change. Barriers for electrons failed the same check (1.6 eV off, no better than no change), and oxynitrides, the interface's own dipole and the other properties are unchecked.", "properties": {"barrier for holes": {"bar": "missed, with an error in a change of 0.63 eV, where 0.5 was allowed and predicting no change gives 1.03", "least_change_taken_as_resolved": "0.65 eV"}}, "failed": {"barrier for electrons": "an error in a change of 1.63 eV, against a bar of 0.50 and 1.60 for predicting no change"}}, "known_limit": "Against 12 measured cases on GaN and SiC, ten of this method's conduction edges were within about 0.8 eV, as often high as low. MgO's was about 3 eV too low, and that of an oxide of Al and Ti 1.5 eV too high. So a change in the barrier for electrons between insulators was no better than predicting none.", "caveats": ["By our own rule, a cell is partly crystallised if its cations' strongest Bragg peak is over half a perfect crystal's. Glassy ones have 0.15 to 0.4 of it, and some lie between.", "The hybrid's gaps of these glasses can miss those of real films by about 2 eV either way. Silica's is 9.9 eV against a measured 8.9 (Afanas'ev and Stesmans, 2000), and MgO's barriers on GaN are 2.3 eV for holes and 0.1 for electrons, against a measured 1.2 and 2.8 (Supardan and colleagues, 2019)."], "against_photoemission": "This very pair wasn't compared. In the check's Al₂O₃ on 4H-SiC, the insulator's conduction edge over the channel's valence edge is 0.82 eV below one group's measured value, and the barrier for holes is 0.71 eV above one group's measured value. In the check's Al₂Hf₂O₇ on 4H-SiC, the insulator's conduction edge over the channel's valence edge is 0.24 eV below one group's measured value, and the barrier for holes is 1.01 eV above one group's measured value. Nitrogen moves the valence edge, and this design may miss by another amount.", "quench_ps": 13.8, "partly_crystallised": false, "strongest_bragg_peak_of_the_cations": 0.229, "barriers_ev": {"electrons": -0.821, "holes": 2.033}, "r2scan_gap_at_one_k_point_ev": 1.207, "largest_force_left_ev_angstrom": 0.116, "structure_from_learned_potential": {"lattice_angstrom": [[9.228, 5.328, 0.0], [-9.228, 5.328, 0.0], [0.0, 0.0, 47.094]], "sites_fractional": [["Si", 0.9996, 0.5013, 0.5822], ["Si", 0.1658, 0.8371, 0.5818], ["Si", 0.0001, 0.0098, 0.582], ["Si", 0.1637, 0.3398, 0.5792], ["Si", 0.3328, 0.6719, 0.5827], ["Si", 0.333, 0.1701, 0.5819], ["Si", 0.4959, 0.4978, 0.5831], ["Si", 0.6642, 0.8347, 0.5831], ["Si", 0.4994, 0.0031, 0.5815], ["Si", 0.6684, 0.3397, 0.5856], ["Si", 0.8417, 0.6716, 0.5832], ["Si", 0.8275, 0.1646, 0.5815], ["C", 0.1647, 0.6682, 0.5688], ["C", 0.3327, 0.0033, 0.5686], ["C", 0.1683, 0.1732, 0.5679], ["C", 0.3335, 0.5045, 0.5688], ["C", 0.4982, 0.8356, 0.5685], ["C", 0.5009, 0.3353, 0.5695], ["C", 0.667, 0.6653, 0.5703], ["C", 0.8312, 0.0015, 0.568], ["C", 0.6655, 0.1714, 0.5689], ["C", 0.8344, 0.5027, 0.5695], ["C", 0.0007, 0.8404, 0.5687], ["C", 0.9953, 0.3338, 0.5679], ["Si", 0.1661, 0.6668, 0.5287], ["Si", 0.3333, 0.0006, 0.5285], ["Si", 0.1669, 0.1675, 0.5281], ["Si", 0.3341, 0.5012, 0.5285], ["Si", 0.4997, 0.8338, 0.5287], ["Si", 0.5008, 0.3337, 0.5291], ["Si", 0.6669, 0.6661, 0.5295], ["Si", 0.8325, 0.9999, 0.5285], ["Si", 0.6665, 0.1678, 0.5289], ["Si", 0.8331, 0.5001, 0.5291], ["Si", 0.9995, 0.8344, 0.5287], ["Si", 0.9986, 0.3331, 0.5281], ["C", 0.1667, 0.5, 0.5152], ["C", 0.3333, 0.8333, 0.5152], ["C", 0.1667, 1.0, 0.5152], ["C", 0.3333, 0.3333, 0.5152], ["C", 0.5, 0.6667, 0.5152], ["C", 0.5, 0.1667, 0.5152], ["C", 0.6667, 0.5, 0.5152], ["C", 0.8333, 0.8333, 0.5152], ["C", 0.6667, 1.0, 0.5152], ["C", 0.8333, 0.3333, 0.5152], ["C", 0.0, 0.6667, 0.5152], ["C", 0.0, 0.1667, 0.5152], ["Si", 0.1667, 0.5, 0.475], ["Si", 0.3333, 0.8333, 0.475], ["Si", 0.1667, 1.0, 0.475], ["Si", 0.3333, 0.3333, 0.475], ["Si", 0.5, 0.6667, 0.475], ["Si", 0.5, 0.1667, 0.475], ["Si", 0.6667, 0.5, 0.475], ["Si", 0.8333, 0.8333, 0.475], ["Si", 0.6667, 1.0, 0.475], ["Si", 0.8333, 0.3333, 0.475], ["Si", 0.0, 0.6667, 0.475], ["Si", 0.0, 0.1667, 0.475], ["C", 0.1667, 0.6667, 0.4616], ["C", 0.3333, 0.0, 0.4616], ["C", 0.1667, 0.1667, 0.4616], ["C", 0.3333, 0.5, 0.4616], ["C", 0.5, 0.8333, 0.4616], ["C", 0.5, 0.3333, 0.4616], ["C", 0.6667, 0.6667, 0.4616], ["C", 0.8333, 0.0, 0.4616], ["C", 0.6667, 0.1667, 0.4616], ["C", 0.8333, 0.5, 0.4616], ["C", 0.0, 0.8333, 0.4616], ["C", 0.0, 0.3333, 0.4616], ["Si", 0.1667, 0.6667, 0.4215], ["Si", 0.3333, 0.0, 0.4215], ["Si", 0.1667, 0.1667, 0.4215], ["Si", 0.3333, 0.5, 0.4215], ["Si", 0.5, 0.8333, 0.4215], ["Si", 0.5, 0.3333, 0.4215], ["Si", 0.6667, 0.6667, 0.4215], ["Si", 0.8333, 0.0, 0.4215], ["Si", 0.6667, 0.1667, 0.4215], ["Si", 0.8333, 0.5, 0.4215], ["Si", 0.0, 0.8333, 0.4215], ["Si", 0.0, 0.3333, 0.4215], ["C", 1.0, 0.5, 0.4083], ["C", 0.1667, 0.8333, 0.4083], ["C", 0.0, 0.0, 0.4083], ["C", 0.1667, 0.3333, 0.4083], ["C", 0.3333, 0.6667, 0.4083], ["C", 0.3333, 0.1667, 0.4083], ["C", 0.5, 0.5, 0.4083], ["C", 0.6667, 0.8333, 0.4083], ["C", 0.5, 1.0, 0.4083], ["C", 0.6667, 0.3333, 0.4083], ["C", 0.8333, 0.6667, 0.4083], ["C", 0.8333, 0.1667, 0.4083], ["Si", 1.0, 0.5, 0.368], ["Si", 0.1667, 0.8333, 0.368], ["Si", 0.0, 0.0, 0.368], ["Si", 0.1667, 0.3333, 0.368], ["Si", 0.3333, 0.6667, 0.368], ["Si", 0.3333, 0.1667, 0.368], ["Si", 0.5, 0.5, 0.368], ["Si", 0.6667, 0.8333, 0.368], ["Si", 0.5, 1.0, 0.368], ["Si", 0.6667, 0.3333, 0.368], ["Si", 0.8333, 0.6667, 0.368], ["Si", 0.8333, 0.1667, 0.368], ["C", 0.1667, 0.6667, 0.3547], ["C", 0.3333, 0.0, 0.3547], ["C", 0.1667, 0.1667, 0.3547], ["C", 0.3333, 0.5, 0.3547], ["C", 0.5, 0.8333, 0.3547], ["C", 0.5, 0.3333, 0.3547], ["C", 0.6667, 0.6667, 0.3547], ["C", 0.8333, 0.0, 0.3547], ["C", 0.6667, 0.1667, 0.3547], ["C", 0.8333, 0.5, 0.3547], ["C", 0.0, 0.8333, 0.3547], ["C", 0.0, 0.3333, 0.3547], ["H", 0.1667, 0.6667, 0.3319], ["H", 0.3333, 0.0, 0.3319], ["H", 0.1667, 0.1667, 0.3319], ["H", 0.3333, 0.5, 0.3319], ["H", 0.5, 0.8333, 0.3319], ["H", 0.5, 0.3333, 0.3319], ["H", 0.6667, 0.6667, 0.3319], ["H", 0.8333, 0.0, 0.3319], ["H", 0.6667, 0.1667, 0.3319], ["H", 0.8333, 0.5, 0.3319], ["H", 0.0, 0.8333, 0.3319], ["H", 0.0, 0.3333, 0.3319], ["Si", 0.0066, 0.5036, 0.9982], ["Si", 0.1719, 0.8397, 0.9966], ["Si", 0.0033, 0.0037, 0.9991], ["Si", 0.1688, 0.3364, 0.0015], ["Si", 0.3409, 0.6684, 0.9986], ["Si", 0.3359, 0.1681, 0.0013], ["Si", 0.5037, 0.5001, 0.9993], ["Si", 0.6701, 0.8358, 0.0024], ["Si", 0.5005, 0.9998, 0.0007], ["Si", 0.6638, 0.3302, 0.9993], ["Si", 0.8366, 0.6739, 0.9987], ["Si", 0.8366, 0.1703, 0.001], ["C", 0.1718, 0.6705, 0.0114], ["C", 0.335, 0.0003, 0.0139], ["C", 0.1676, 0.1683, 0.0141], ["C", 0.3374, 0.5021, 0.0132], ["C", 0.5021, 0.8345, 0.0137], ["C", 0.5029, 0.3354, 0.0139], ["C", 0.6688, 0.6675, 0.0136], ["C", 0.8376, 0.0037, 0.014], ["C", 0.6685, 0.1673, 0.0134], ["C", 0.8356, 0.5019, 0.0111], ["C", 0.0042, 0.837, 0.0122], ["C", 0.0016, 0.3372, 0.0135], ["Si", 0.1675, 0.6677, 0.0523], ["Si", 0.3329, 0.9993, 0.0534], ["Si", 0.1665, 0.1663, 0.0536], ["Si", 0.3343, 0.5006, 0.0533], ["Si", 0.4996, 0.8331, 0.0536], ["Si", 0.5006, 0.3339, 0.0535], ["Si", 0.667, 0.6662, 0.0535], ["Si", 0.8345, 0.0007, 0.0538], ["Si", 0.6667, 0.1668, 0.0535], ["Si", 0.8339, 0.5005, 0.0524], ["Si", 0.0012, 0.8341, 0.0526], ["Si", 0.0001, 0.3343, 0.0536], ["C", 0.1667, 0.5, 0.0667], ["C", 0.3333, 0.8333, 0.0667], ["C", 0.1667, 1.0, 0.0667], ["C", 0.3333, 0.3333, 0.0667], ["C", 0.5, 0.6667, 0.0667], ["C", 0.5, 0.1667, 0.0667], ["C", 0.6667, 0.5, 0.0667], ["C", 0.8333, 0.8333, 0.0667], ["C", 0.6667, 1.0, 0.0667], ["C", 0.8333, 0.3333, 0.0667], ["C", 0.0, 0.6667, 0.0667], ["C", 0.0, 0.1667, 0.0667], ["Si", 0.1667, 0.5, 0.1069], ["Si", 0.3333, 0.8333, 0.1069], ["Si", 0.1667, 1.0, 0.1069], ["Si", 0.3333, 0.3333, 0.1069], ["Si", 0.5, 0.6667, 0.1069], ["Si", 0.5, 0.1667, 0.1069], ["Si", 0.6667, 0.5, 0.1069], ["Si", 0.8333, 0.8333, 0.1069], ["Si", 0.6667, 1.0, 0.1069], ["Si", 0.8333, 0.3333, 0.1069], ["Si", 0.0, 0.6667, 0.1069], ["Si", 0.0, 0.1667, 0.1069], ["C", 0.1667, 0.6667, 0.1203], ["C", 0.3333, 0.0, 0.1203], ["C", 0.1667, 0.1667, 0.1203], ["C", 0.3333, 0.5, 0.1203], ["C", 0.5, 0.8333, 0.1203], ["C", 0.5, 0.3333, 0.1203], ["C", 0.6667, 0.6667, 0.1203], ["C", 0.8333, 0.0, 0.1203], ["C", 0.6667, 0.1667, 0.1203], ["C", 0.8333, 0.5, 0.1203], ["C", 0.0, 0.8333, 0.1203], ["C", 0.0, 0.3333, 0.1203], ["Si", 0.1667, 0.6667, 0.1604], ["Si", 0.3333, 0.0, 0.1604], ["Si", 0.1667, 0.1667, 0.1604], ["Si", 0.3333, 0.5, 0.1604], ["Si", 0.5, 0.8333, 0.1604], ["Si", 0.5, 0.3333, 0.1604], ["Si", 0.6667, 0.6667, 0.1604], ["Si", 0.8333, 0.0, 0.1604], ["Si", 0.6667, 0.1667, 0.1604], ["Si", 0.8333, 0.5, 0.1604], ["Si", 0.0, 0.8333, 0.1604], ["Si", 0.0, 0.3333, 0.1604], ["C", 1.0, 0.5, 0.1736], ["C", 0.1667, 0.8333, 0.1736], ["C", 0.0, 0.0, 0.1736], ["C", 0.1667, 0.3333, 0.1736], ["C", 0.3333, 0.6667, 0.1736], ["C", 0.3333, 0.1667, 0.1736], ["C", 0.5, 0.5, 0.1736], ["C", 0.6667, 0.8333, 0.1736], ["C", 0.5, 1.0, 0.1736], ["C", 0.6667, 0.3333, 0.1736], ["C", 0.8333, 0.6667, 0.1736], ["C", 0.8333, 0.1667, 0.1736], ["Si", 1.0, 0.5, 0.2139], ["Si", 0.1667, 0.8333, 0.2139], ["Si", 0.0, 0.0, 0.2139], ["Si", 0.1667, 0.3333, 0.2139], ["Si", 0.3333, 0.6667, 0.2139], ["Si", 0.3333, 0.1667, 0.2139], ["Si", 0.5, 0.5, 0.2139], ["Si", 0.6667, 0.8333, 0.2139], ["Si", 0.5, 1.0, 0.2139], ["Si", 0.6667, 0.3333, 0.2139], ["Si", 0.8333, 0.6667, 0.2139], ["Si", 0.8333, 0.1667, 0.2139], ["C", 0.1667, 0.6667, 0.2272], ["C", 0.3333, 0.0, 0.2272], ["C", 0.1667, 0.1667, 0.2272], ["C", 0.3333, 0.5, 0.2272], ["C", 0.5, 0.8333, 0.2272], ["C", 0.5, 0.3333, 0.2272], ["C", 0.6667, 0.6667, 0.2272], ["C", 0.8333, 0.0, 0.2272], ["C", 0.6667, 0.1667, 0.2272], ["C", 0.8333, 0.5, 0.2272], ["C", 0.0, 0.8333, 0.2272], ["C", 0.0, 0.3333, 0.2272], ["H", 0.1667, 0.6667, 0.25], ["H", 0.3333, 0.0, 0.25], ["H", 0.1667, 0.1667, 0.25], ["H", 0.3333, 0.5, 0.25], ["H", 0.5, 0.8333, 0.25], ["H", 0.5, 0.3333, 0.25], ["H", 0.6667, 0.6667, 0.25], ["H", 0.8333, 0.0, 0.25], ["H", 0.6667, 0.1667, 0.25], ["H", 0.8333, 0.5, 0.25], ["H", 0.0, 0.8333, 0.25], ["H", 0.0, 0.3333, 0.25], ["Al", 0.0919, 0.7944, 0.6959], ["O", 0.8561, 0.282, 0.806], ["O", 0.6128, 0.1458, 0.6699], ["Al", 0.8259, 0.0005, 0.9515], ["O", 0.7515, 0.4507, 0.7777], ["O", 0.762, 0.8003, 0.73], ["Ca", 0.9214, 0.0374, 0.749], ["O", 0.5959, 0.6513, 0.6815], ["O", 0.2586, 0.11, 0.8553], ["Ca", 0.0285, 0.8804, 0.6447], ["O", 0.4549, 0.1143, 0.917], ["O", 0.395, 0.2419, 0.7065], ["Ca", 0.4679, 0.1021, 0.8691], ["Al", 0.2857, 0.6035, 0.8161], ["Ca", 0.4663, 0.86, 0.7736], ["Al", 0.1784, 0.1817, 0.9527], ["O", 0.9184, 0.4221, 0.8519], ["N", 0.6689, 0.3368, 0.6221], ["N", 0.2056, 0.9778, 0.6829], ["Al", 0.1452, 0.9448, 0.8702], ["Al", 0.1139, 0.8547, 0.7626], ["Ca", 0.4264, 0.0277, 0.7065], ["Ca", 0.9179, 0.5459, 0.6547], ["O", 0.5076, 0.514, 0.8844], ["N", 0.117, 0.557, 0.8906], ["O", 0.493, 0.9999, 0.9659], ["Ca", 0.5082, 0.6441, 0.7241], ["O", 0.9742, 0.9072, 0.8825], ["O", 0.1677, 0.841, 0.616], ["O", 0.6515, 0.3158, 0.9646], ["O", 0.7077, 0.9966, 0.782], ["O", 0.3166, 0.1754, 0.617], ["N", 0.8212, 0.162, 0.6195], ["Al", 0.1339, 0.3469, 0.6909], ["N", 0.826, 0.5936, 0.8911], ["O", 0.1492, 0.3422, 0.6156], ["N", 0.6669, 0.8404, 0.6184], ["Ca", 0.5424, 0.6792, 0.9378], ["O", 0.346, 0.2417, 0.7906], ["Al", 0.7641, 0.2565, 0.6935], ["Ca", 0.9116, 0.5863, 0.8083], ["N", 0.2777, 0.912, 0.7868], ["Ca", 0.8227, 0.4975, 0.9432], ["N", 0.1841, 0.8542, 0.9599], ["N", 0.7284, 0.6645, 0.8399], ["N", 0.074, 0.1778, 0.7122], ["N", 0.3244, 0.7568, 0.8415], ["Al", 0.7763, 0.7922, 0.6924], ["O", 0.2435, 0.5007, 0.7132], ["Ca", 0.8626, 0.0434, 0.8746], ["Al", 0.3398, 0.0971, 0.7727], ["Al", 0.1761, 0.2016, 0.6308], ["N", 0.158, 0.68, 0.6796], ["Ca", 0.5237, 0.6847, 0.8515], ["N", 0.1879, 0.4163, 0.8315], ["O", 0.1638, 0.3288, 0.9669], ["Ca", 0.323, 0.8433, 0.6443], ["Ca", 0.5558, 0.4333, 0.7976], ["O", 0.1706, 0.0376, 0.7537], ["O", 0.8672, 0.6754, 0.618], ["N", 0.0002, 0.0195, 0.9616], ["Ca", 0.8176, 0.6055, 0.7389], ["Ca", 0.036, 0.3358, 0.9278], ["O", 0.2273, 0.8734, 0.8931], ["Ca", 0.9955, 0.8414, 0.932], ["Al", 0.6548, 0.5036, 0.8667], ["O", 0.834, 0.3406, 0.9114], ["Ca", 0.4803, 0.3004, 0.6524], ["Al", 0.7489, 0.2881, 0.8382], ["Ca", 0.1454, 0.1634, 0.816], ["Al", 0.6549, 0.1653, 0.6325], ["Al", 0.2273, 0.663, 0.7133], ["N", 0.3293, 0.1651, 0.9656], ["N", 0.615, 0.335, 0.8481], ["O", 0.0411, 0.2599, 0.8808], ["O", 0.3613, 0.6699, 0.9639], ["O", 0.0158, 0.502, 0.963], ["N", 0.2395, 0.2946, 0.665], ["Ca", 0.475, 0.3298, 0.9328], ["Al", 0.7874, 0.0898, 0.8131], ["O", 0.3298, 0.6744, 0.6171], ["O", 0.5131, 0.5032, 0.9646], ["O", 0.7856, 0.1339, 0.7172], ["N", 0.0077, 0.0412, 0.6181], ["O", 0.3963, 0.7935, 0.7283], ["Ca", 0.2033, 0.6822, 0.9372], ["Al", 0.221, 0.8193, 0.8197], ["O", 0.8979, 0.0233, 0.8248], ["O", 0.8387, 0.6869, 0.9641], ["O", 0.5226, 0.4623, 0.7468], ["O", 0.9021, 0.723, 0.686], ["Al", 0.9101, 0.4827, 0.8872], ["N", 0.8439, 0.9547, 0.6706], ["Al", 0.3534, 0.0226, 0.9489], ["O", 0.6813, 0.8478, 0.9677], ["Al", 0.1922, 0.7253, 0.8704], ["O", 0.5033, 0.015, 0.6166], ["O", 0.0641, 0.2569, 0.7778], ["O", 0.2352, 0.2516, 0.919], ["Al", 0.0801, 0.4149, 0.8623], ["O", 0.461, 0.6645, 0.8016], ["O", 0.9429, 0.7738, 0.7788], ["Al", 0.8231, 0.9934, 0.6331], ["Ca", 0.677, 0.6599, 0.6373], ["Ca", 0.6648, 0.1415, 0.9333], ["O", 0.1003, 0.7434, 0.7328], ["Ca", 0.3623, 0.5489, 0.6488], ["Al", 0.0529, 0.3784, 0.8007], ["Ca", 0.7484, 0.2556, 0.7577], ["N", 0.0722, 0.7785, 0.8452], ["O", 0.6943, 0.1015, 0.8444], ["O", 0.0015, 0.482, 0.6173], ["Al", 0.9831, 0.3226, 0.6329], ["Al", 0.2128, 0.1471, 0.6927], ["Al", 0.9017, 0.1141, 0.6915], ["Ca", 0.2808, 0.3121, 0.8759], ["Al", 0.5462, 0.3286, 0.7287], ["O", 0.4803, 0.485, 0.6182], ["Al", 0.8904, 0.7376, 0.8631], ["Ca", 0.7693, 0.8081, 0.7993], ["N", 0.9523, 0.3063, 0.6729], ["Ca", 0.2548, 0.3082, 0.7487], ["O", 0.8364, 0.162, 0.9656], ["O", 0.1261, 0.5721, 0.7957], ["O", 0.7574, 0.9859, 0.9174], ["O", 0.4974, 0.1592, 0.7511], ["N", 0.7242, 0.3755, 0.7141]]}, "structure_after_r2scan": {"lattice_angstrom": [[9.228, 5.328, 0.0], [-9.228, 5.328, 0.0], [0.0, 0.0, 47.094]], "sites_fractional": [["Si", 0.9992, 0.498, 0.5824], ["Si", 0.1632, 0.832, 0.5815], ["Si", 0.9988, 0.0049, 0.5818], ["Si", 0.1626, 0.3362, 0.5793], ["Si", 0.332, 0.6699, 0.5815], ["Si", 0.3321, 0.1665, 0.5814], ["Si", 0.4918, 0.495, 0.5831], ["Si", 0.6615, 0.8362, 0.5824], ["Si", 0.4969, 0.0004, 0.5805], ["Si", 0.6657, 0.3351, 0.5853], ["Si", 0.8351, 0.6684, 0.5829], ["Si", 0.8266, 0.1613, 0.5813], ["C", 0.1628, 0.6647, 0.5685], ["C", 0.3299, 0.9998, 0.5683], ["C", 0.1669, 0.1702, 0.5681], ["C", 0.3306, 0.5011, 0.5685], ["C", 0.4964, 0.8343, 0.5676], ["C", 0.4995, 0.3334, 0.5696], ["C", 0.663, 0.6641, 0.5705], ["C", 0.8313, 0.9996, 0.5677], ["C", 0.6646, 0.1688, 0.5687], ["C", 0.8329, 0.5003, 0.5701], ["C", 0.9979, 0.8358, 0.5688], ["C", 0.9947, 0.3312, 0.5682], ["Si", 0.1656, 0.6661, 0.5285], ["Si", 0.3327, 0.9999, 0.5283], ["Si", 0.1667, 0.1671, 0.5281], ["Si", 0.3334, 0.5003, 0.5283], ["Si", 0.4994, 0.8335, 0.5282], ["Si", 0.5007, 0.3335, 0.529], ["Si", 0.666, 0.6659, 0.5294], ["Si", 0.8328, 0.9997, 0.5283], ["Si", 0.6664, 0.1674, 0.5286], ["Si", 0.833, 0.4998, 0.5292], ["Si", 0.9991, 0.8336, 0.5287], ["Si", 0.9986, 0.3328, 0.5281], ["C", 0.1667, 0.5, 0.5152], ["C", 0.3333, 0.8333, 0.5152], ["C", 0.1667, 1.0, 0.5152], ["C", 0.3333, 0.3333, 0.5152], ["C", 0.5, 0.6667, 0.5152], ["C", 0.5, 0.1667, 0.5152], ["C", 0.6667, 0.5, 0.5152], ["C", 0.8333, 0.8333, 0.5152], ["C", 0.6667, 1.0, 0.5152], ["C", 0.8333, 0.3333, 0.5152], ["C", 0.0, 0.6667, 0.5152], ["C", 0.0, 0.1667, 0.5152], ["Si", 0.1667, 0.5, 0.475], ["Si", 0.3333, 0.8333, 0.475], ["Si", 0.1667, 1.0, 0.475], ["Si", 0.3333, 0.3333, 0.475], ["Si", 0.5, 0.6667, 0.475], ["Si", 0.5, 0.1667, 0.475], ["Si", 0.6667, 0.5, 0.475], ["Si", 0.8333, 0.8333, 0.475], ["Si", 0.6667, 1.0, 0.475], ["Si", 0.8333, 0.3333, 0.475], ["Si", 0.0, 0.6667, 0.475], ["Si", 0.0, 0.1667, 0.475], ["C", 0.1667, 0.6667, 0.4616], ["C", 0.3333, 0.0, 0.4616], ["C", 0.1667, 0.1667, 0.4616], ["C", 0.3333, 0.5, 0.4616], ["C", 0.5, 0.8333, 0.4616], ["C", 0.5, 0.3333, 0.4616], ["C", 0.6667, 0.6667, 0.4616], ["C", 0.8333, 0.0, 0.4616], ["C", 0.6667, 0.1667, 0.4616], ["C", 0.8333, 0.5, 0.4616], ["C", 0.0, 0.8333, 0.4616], ["C", 0.0, 0.3333, 0.4616], ["Si", 0.1667, 0.6667, 0.4215], ["Si", 0.3333, 0.0, 0.4215], ["Si", 0.1667, 0.1667, 0.4215], ["Si", 0.3333, 0.5, 0.4215], ["Si", 0.5, 0.8333, 0.4215], ["Si", 0.5, 0.3333, 0.4215], ["Si", 0.6667, 0.6667, 0.4215], ["Si", 0.8333, 0.0, 0.4215], ["Si", 0.6667, 0.1667, 0.4215], ["Si", 0.8333, 0.5, 0.4215], ["Si", 0.0, 0.8333, 0.4215], ["Si", 0.0, 0.3333, 0.4215], ["C", 1.0, 0.5, 0.4083], ["C", 0.1667, 0.8333, 0.4083], ["C", 0.0, 0.0, 0.4083], ["C", 0.1667, 0.3333, 0.4083], ["C", 0.3333, 0.6667, 0.4083], ["C", 0.3333, 0.1667, 0.4083], ["C", 0.5, 0.5, 0.4083], ["C", 0.6667, 0.8333, 0.4083], ["C", 0.5, 1.0, 0.4083], ["C", 0.6667, 0.3333, 0.4083], ["C", 0.8333, 0.6667, 0.4083], ["C", 0.8333, 0.1667, 0.4083], ["Si", 1.0, 0.5, 0.368], ["Si", 0.1667, 0.8333, 0.368], ["Si", 0.0, 0.0, 0.368], ["Si", 0.1667, 0.3333, 0.368], ["Si", 0.3333, 0.6667, 0.368], ["Si", 0.3333, 0.1667, 0.368], ["Si", 0.5, 0.5, 0.368], ["Si", 0.6667, 0.8333, 0.368], ["Si", 0.5, 1.0, 0.368], ["Si", 0.6667, 0.3333, 0.368], ["Si", 0.8333, 0.6667, 0.368], ["Si", 0.8333, 0.1667, 0.368], ["C", 0.1667, 0.6667, 0.3547], ["C", 0.3333, 0.0, 0.3547], ["C", 0.1667, 0.1667, 0.3547], ["C", 0.3333, 0.5, 0.3547], ["C", 0.5, 0.8333, 0.3547], ["C", 0.5, 0.3333, 0.3547], ["C", 0.6667, 0.6667, 0.3547], ["C", 0.8333, 0.0, 0.3547], ["C", 0.6667, 0.1667, 0.3547], ["C", 0.8333, 0.5, 0.3547], ["C", 0.0, 0.8333, 0.3547], ["C", 0.0, 0.3333, 0.3547], ["H", 0.1667, 0.6667, 0.3319], ["H", 0.3333, 0.0, 0.3319], ["H", 0.1667, 0.1667, 0.3319], ["H", 0.3333, 0.5, 0.3319], ["H", 0.5, 0.8333, 0.3319], ["H", 0.5, 0.3333, 0.3319], ["H", 0.6667, 0.6667, 0.3319], ["H", 0.8333, 0.0, 0.3319], ["H", 0.6667, 0.1667, 0.3319], ["H", 0.8333, 0.5, 0.3319], ["H", 0.0, 0.8333, 0.3319], ["H", 0.0, 0.3333, 0.3319], ["Si", 0.0051, 0.5001, 0.9982], ["Si", 0.1698, 0.8354, 0.9968], ["Si", 0.0017, 0.0009, 0.9997], ["Si", 0.1684, 0.3348, 0.0015], ["Si", 0.3393, 0.6663, 0.999], ["Si", 0.336, 0.166, 0.0017], ["Si", 0.5023, 0.498, 0.9993], ["Si", 0.6683, 0.8329, 0.0034], ["Si", 0.4994, 0.9968, 0.0013], ["Si", 0.6628, 0.3278, 0.9992], ["Si", 0.834, 0.6691, 0.9985], ["Si", 0.8351, 0.1667, 0.001], ["C", 0.1702, 0.6677, 0.0113], ["C", 0.3336, 0.9976, 0.014], ["C", 0.1674, 0.1667, 0.014], ["C", 0.3364, 0.5003, 0.0132], ["C", 0.5008, 0.832, 0.0141], ["C", 0.5024, 0.3337, 0.0138], ["C", 0.6678, 0.6649, 0.0136], ["C", 0.8364, 0.0014, 0.0143], ["C", 0.6677, 0.1652, 0.0133], ["C", 0.8345, 0.4991, 0.0109], ["C", 0.0022, 0.8336, 0.012], ["C", 0.0006, 0.3342, 0.0132], ["Si", 0.1673, 0.6671, 0.0524], ["Si", 0.3326, 0.9988, 0.0536], ["Si", 0.1664, 0.1662, 0.0537], ["Si", 0.3341, 0.5003, 0.0533], ["Si", 0.4992, 0.8327, 0.0539], ["Si", 0.5007, 0.3337, 0.0535], ["Si", 0.6668, 0.6656, 0.0536], ["Si", 0.8345, 0.0006, 0.054], ["Si", 0.6667, 0.1666, 0.0535], ["Si", 0.8336, 0.4999, 0.0524], ["Si", 0.0008, 0.8334, 0.0527], ["Si", 0.9998, 0.3338, 0.0535], ["C", 0.1667, 0.5, 0.0667], ["C", 0.3333, 0.8333, 0.0667], ["C", 0.1667, 1.0, 0.0667], ["C", 0.3333, 0.3333, 0.0667], ["C", 0.5, 0.6667, 0.0667], ["C", 0.5, 0.1667, 0.0667], ["C", 0.6667, 0.5, 0.0667], ["C", 0.8333, 0.8333, 0.0667], ["C", 0.6667, 1.0, 0.0667], ["C", 0.8333, 0.3333, 0.0667], ["C", 0.0, 0.6667, 0.0667], ["C", 0.0, 0.1667, 0.0667], ["Si", 0.1667, 0.5, 0.1069], ["Si", 0.3333, 0.8333, 0.1069], ["Si", 0.1667, 1.0, 0.1069], ["Si", 0.3333, 0.3333, 0.1069], ["Si", 0.5, 0.6667, 0.1069], ["Si", 0.5, 0.1667, 0.1069], ["Si", 0.6667, 0.5, 0.1069], ["Si", 0.8333, 0.8333, 0.1069], ["Si", 0.6667, 1.0, 0.1069], ["Si", 0.8333, 0.3333, 0.1069], ["Si", 0.0, 0.6667, 0.1069], ["Si", 0.0, 0.1667, 0.1069], ["C", 0.1667, 0.6667, 0.1203], ["C", 0.3333, 0.0, 0.1203], ["C", 0.1667, 0.1667, 0.1203], ["C", 0.3333, 0.5, 0.1203], ["C", 0.5, 0.8333, 0.1203], ["C", 0.5, 0.3333, 0.1203], ["C", 0.6667, 0.6667, 0.1203], ["C", 0.8333, 0.0, 0.1203], ["C", 0.6667, 0.1667, 0.1203], ["C", 0.8333, 0.5, 0.1203], ["C", 0.0, 0.8333, 0.1203], ["C", 0.0, 0.3333, 0.1203], ["Si", 0.1667, 0.6667, 0.1604], ["Si", 0.3333, 0.0, 0.1604], ["Si", 0.1667, 0.1667, 0.1604], ["Si", 0.3333, 0.5, 0.1604], ["Si", 0.5, 0.8333, 0.1604], ["Si", 0.5, 0.3333, 0.1604], ["Si", 0.6667, 0.6667, 0.1604], ["Si", 0.8333, 0.0, 0.1604], ["Si", 0.6667, 0.1667, 0.1604], ["Si", 0.8333, 0.5, 0.1604], ["Si", 0.0, 0.8333, 0.1604], ["Si", 0.0, 0.3333, 0.1604], ["C", 1.0, 0.5, 0.1736], ["C", 0.1667, 0.8333, 0.1736], ["C", 0.0, 0.0, 0.1736], ["C", 0.1667, 0.3333, 0.1736], ["C", 0.3333, 0.6667, 0.1736], ["C", 0.3333, 0.1667, 0.1736], ["C", 0.5, 0.5, 0.1736], ["C", 0.6667, 0.8333, 0.1736], ["C", 0.5, 1.0, 0.1736], ["C", 0.6667, 0.3333, 0.1736], ["C", 0.8333, 0.6667, 0.1736], ["C", 0.8333, 0.1667, 0.1736], ["Si", 1.0, 0.5, 0.2139], ["Si", 0.1667, 0.8333, 0.2139], ["Si", 0.0, 0.0, 0.2139], ["Si", 0.1667, 0.3333, 0.2139], ["Si", 0.3333, 0.6667, 0.2139], ["Si", 0.3333, 0.1667, 0.2139], ["Si", 0.5, 0.5, 0.2139], ["Si", 0.6667, 0.8333, 0.2139], ["Si", 0.5, 1.0, 0.2139], ["Si", 0.6667, 0.3333, 0.2139], ["Si", 0.8333, 0.6667, 0.2139], ["Si", 0.8333, 0.1667, 0.2139], ["C", 0.1667, 0.6667, 0.2272], ["C", 0.3333, 0.0, 0.2272], ["C", 0.1667, 0.1667, 0.2272], ["C", 0.3333, 0.5, 0.2272], ["C", 0.5, 0.8333, 0.2272], ["C", 0.5, 0.3333, 0.2272], ["C", 0.6667, 0.6667, 0.2272], ["C", 0.8333, 0.0, 0.2272], ["C", 0.6667, 0.1667, 0.2272], ["C", 0.8333, 0.5, 0.2272], ["C", 0.0, 0.8333, 0.2272], ["C", 0.0, 0.3333, 0.2272], ["H", 0.1667, 0.6667, 0.25], ["H", 0.3333, 0.0, 0.25], ["H", 0.1667, 0.1667, 0.25], ["H", 0.3333, 0.5, 0.25], ["H", 0.5, 0.8333, 0.25], ["H", 0.5, 0.3333, 0.25], ["H", 0.6667, 0.6667, 0.25], ["H", 0.8333, 0.0, 0.25], ["H", 0.6667, 0.1667, 0.25], ["H", 0.8333, 0.5, 0.25], ["H", 0.0, 0.8333, 0.25], ["H", 0.0, 0.3333, 0.25], ["Al", 0.1155, 0.7584, 0.693], ["O", 0.8509, 0.2286, 0.8057], ["O", 0.6247, 0.1215, 0.6692], ["Al", 0.8233, 0.9916, 0.9522], ["O", 0.7544, 0.4063, 0.7775], ["O", 0.7798, 0.7618, 0.7298], ["Ca", 0.9288, 0.9967, 0.7482], ["O", 0.6216, 0.6025, 0.6822], ["O", 0.2531, 0.0686, 0.8556], ["Ca", 0.026, 0.8655, 0.6448], ["O", 0.4464, 0.1002, 0.9172], ["O", 0.3994, 0.211, 0.7063], ["Ca", 0.4613, 0.071, 0.8707], ["Al", 0.2757, 0.5494, 0.8158], ["Ca", 0.4688, 0.8086, 0.7752], ["Al", 0.1788, 0.1768, 0.9537], ["O", 0.9103, 0.3759, 0.8516], ["N", 0.667, 0.3288, 0.6222], ["N", 0.2163, 0.9467, 0.681], ["Al", 0.1424, 0.9012, 0.87], ["Al", 0.1225, 0.809, 0.7613], ["Ca", 0.4393, 0.9983, 0.7046], ["Ca", 0.8633, 0.5153, 0.6481], ["O", 0.4995, 0.4662, 0.8794], ["N", 0.1095, 0.518, 0.89], ["O", 0.4893, 0.9932, 0.9664], ["Ca", 0.5212, 0.6041, 0.7231], ["O", 0.9716, 0.8647, 0.8825], ["O", 0.1613, 0.8284, 0.6156], ["O", 0.6502, 0.3114, 0.9642], ["O", 0.7099, 0.9405, 0.7825], ["O", 0.3192, 0.1707, 0.6165], ["N", 0.8212, 0.1569, 0.6192], ["Al", 0.1352, 0.3101, 0.6921], ["N", 0.8159, 0.552, 0.8889], ["O", 0.1479, 0.3335, 0.6163], ["N", 0.662, 0.8512, 0.6175], ["Ca", 0.5407, 0.6824, 0.9396], ["O", 0.3446, 0.1975, 0.7903], ["Al", 0.7743, 0.2269, 0.693], ["Ca", 0.9122, 0.5369, 0.8085], ["N", 0.2835, 0.8705, 0.7863], ["Ca", 0.8226, 0.4871, 0.942], ["N", 0.181, 0.8476, 0.9597], ["N", 0.7295, 0.6195, 0.837], ["N", 0.0759, 0.1362, 0.7115], ["N", 0.3175, 0.7063, 0.84], ["Al", 0.7943, 0.7539, 0.6923], ["O", 0.2416, 0.4579, 0.7159], ["Ca", 0.8575, 0.0035, 0.8754], ["Al", 0.3406, 0.0548, 0.772], ["Al", 0.1759, 0.1892, 0.6303], ["N", 0.2115, 0.6658, 0.6791], ["Ca", 0.5257, 0.6438, 0.8486], ["N", 0.176, 0.3636, 0.8318], ["O", 0.1654, 0.3256, 0.9669], ["Ca", 0.3296, 0.8438, 0.6428], ["Ca", 0.5574, 0.3895, 0.7974], ["O", 0.171, 0.9908, 0.7531], ["O", 0.8474, 0.6703, 0.6182], ["N", 0.9995, 0.0158, 0.962], ["Ca", 0.8309, 0.5632, 0.7381], ["Ca", 0.0339, 0.3185, 0.9282], ["O", 0.2388, 0.8378, 0.8913], ["Ca", 0.9921, 0.8372, 0.9341], ["Al", 0.6506, 0.4585, 0.864], ["O", 0.8293, 0.3143, 0.9122], ["Ca", 0.481, 0.3151, 0.6518], ["Al", 0.7438, 0.2373, 0.8375], ["Ca", 0.1455, 0.1159, 0.8157], ["Al", 0.6527, 0.1549, 0.6319], ["Al", 0.2463, 0.6306, 0.7148], ["N", 0.3296, 0.1605, 0.9658], ["N", 0.6119, 0.2892, 0.8456], ["O", 0.03, 0.2189, 0.8818], ["O", 0.3581, 0.6683, 0.9641], ["O", 0.014, 0.4969, 0.9628], ["N", 0.2408, 0.2682, 0.6654], ["Ca", 0.4736, 0.3254, 0.9331], ["Al", 0.7866, 0.0379, 0.8132], ["O", 0.3311, 0.6727, 0.6157], ["O", 0.5106, 0.5005, 0.9645], ["O", 0.789, 0.0974, 0.7166], ["N", 0.0063, 0.0317, 0.6182], ["O", 0.4138, 0.7488, 0.7308], ["Ca", 0.1986, 0.673, 0.9368], ["Al", 0.2224, 0.781, 0.8193], ["O", 0.8985, 0.9742, 0.8255], ["O", 0.8343, 0.6761, 0.9636], ["O", 0.5256, 0.4235, 0.7475], ["O", 0.9251, 0.6932, 0.6851], ["Al", 0.9038, 0.4454, 0.8864], ["N", 0.8383, 0.914, 0.6696], ["Al", 0.3503, 0.0157, 0.95], ["O", 0.6794, 0.8441, 0.9688], ["Al", 0.1911, 0.6836, 0.8694], ["O", 0.5001, 0.014, 0.6153], ["O", 0.0616, 0.205, 0.7778], ["O", 0.232, 0.241, 0.9197], ["Al", 0.0713, 0.3709, 0.8624], ["O", 0.45, 0.6046, 0.8017], ["O", 0.9538, 0.7229, 0.7781], ["Al", 0.8248, 0.9872, 0.6329], ["Ca", 0.6577, 0.6704, 0.637], ["Ca", 0.6579, 0.1282, 0.9345], ["O", 0.1167, 0.7024, 0.731], ["Ca", 0.3129, 0.5273, 0.6474], ["Al", 0.0468, 0.3249, 0.8004], ["Ca", 0.7472, 0.2118, 0.757], ["N", 0.0723, 0.7395, 0.8447], ["O", 0.6915, 0.0511, 0.8441], ["O", 0.0, 0.4745, 0.6181], ["Al", 0.9806, 0.312, 0.6335], ["Al", 0.2205, 0.1145, 0.6915], ["Al", 0.9032, 0.0748, 0.6912], ["Ca", 0.2699, 0.2704, 0.8757], ["Al", 0.5499, 0.2925, 0.7288], ["O", 0.4707, 0.4821, 0.6183], ["Al", 0.8862, 0.6972, 0.8619], ["Ca", 0.7833, 0.7648, 0.7972], ["N", 0.958, 0.2737, 0.6733], ["Ca", 0.258, 0.2706, 0.7486], ["O", 0.8336, 0.1538, 0.9653], ["O", 0.1195, 0.5157, 0.7943], ["O", 0.75, 0.9575, 0.9179], ["O", 0.4984, 0.1217, 0.7505], ["N", 0.7278, 0.3368, 0.7149]]}, "definitions": "The barrier for holes is the channel's valence edge less the insulator's, and that for electrons is the insulator's conduction edge less the channel's. By our own rule, the glass's valence edge passes over one filled level for every 20 anions, which in oxides usually puts it 0.2 to 0.7 eV under the highest, and with nitrogen can put it further. Its conduction edge passes over up to as many empty levels that are spread over fewer than ten atoms.", "run_times": ["r²SCAN and HSE06 on the channel's crystal (8 atoms): 8 s on 16 vCPUs (Intel Xeon).", "melt, quench and vibrations of the glass with PET-MAD, 6 runs (121 atoms): 930 to 2,177 s each on 4 vCPUs (AMD EPYC, Intel Xeon).", "r²SCAN relaxation of the glass in the DFT code, 6 runs (121 atoms): 100 to 358 s each on 16 vCPUs (AMD EPYC, Intel Xeon).", "levels of the glass in the DFT code, once with HSE06 and twice with dielectric-dependent PBE0, 6 runs (121 atoms): 218 to 533 s each on 16 vCPUs (AMD EPYC, Intel Xeon).", "melt and quench of the insulator on the channel with PET-MAD, 10 runs (295 atoms): 823 to 1,951 s each on 16 vCPUs (AMD EPYC, Intel Xeon).", "r²SCAN relaxation of the stack in the DFT code, 10 runs (391 atoms): 175 to 945 s each on 16 vCPUs (AMD EPYC, Intel Xeon)."]}